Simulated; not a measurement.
{"series": "A molecule breaks one of a surface atom's bonds (the etchant: HF; the proton's relay: none; the atom's end groups: (CH₃); the atom's bonds to the solid: 3; the kind of bond: an end group's)", "what_changes": "the surface and its site", "about": "These values are gathered from the members' own records, and the series may have further members that aren't given here. A pair of members is compared in the methods that have both. The methods disagree on it if two put it in opposite orders, each by more than any stated margin, and it's otherwise too close to tell if one is within that margin. Signs are counted likewise. A percentage is null where the mean size is within the margin. Agreement between methods doesn't show that they're right.", "quantities": [{"quantity": "the barrier from the lowest earlier minimum on the surface to the saddle, in eV", "methods_and_checks": ["Plane-wave PAW DFT on slabs in the DFT code, with no zero-point terms. A learned potential proposed the structures, r²SCAN+rVV10 converged them, and any other method is a single point on those. Where 17 saddles from the same search were set against experiments, mostly for small molecules on silicon and metals, r²SCAN+rVV10's energy from the gas was off by 0.38 eV on average (70% of their mean size), and too low in 16. Against seven measured activation energies of eliminations from silanes, halodisilanes and germanes in the gas, r²SCAN+rVV10 with zero-point terms was off by 0.18 eV on average (8%), and missed our mark on the changes between like reactions (0.28 eV off, or about 100% of their mean size). On those molecules ωB97M-V (7%) and CCSD(T) (5%) met our marks. The highest step of one atom's removal didn't predict the measured activation energies of eight whole etches of Si and SiO₂, and missed our mark. Three of those, all by halogens or their atoms, had a stage for which no path to a stable product was found, and the other five were off by 0.8 eV on average (about 80%). RPBE has no dispersion term, so can put a state that dispersion binds, as it does a large adsorbed molecule, far too high. The methods' agreement is therefore also counted without it. A value “on a cluster” is a hybrid's on the slab, corrected to the named method on a cluster that is cut from it, and so isn't independent of that hybrid's."], "members": [{"member": "amorphous SiO₂ with 4.1 Si–CH₃ per nm²; site 1; (*O)₃Si(CH₃); bond to CH₃", "note": "Its own record lists a doubt. Its layer is crowded, and the value includes that strain or its relief.", "r²SCAN+rVV10": 1.76, "CCSD(T) on a cluster": 2.06, "HSE06-D3(BJ)": 1.91, "rev-vdW-DF2": 1.77, "RPBE": 1.9, "ωB97M-V": 1.93}, {"member": "α-cristobalite SiO₂(101) with 4.9 Si–CH₃ per nm²; site 1; (*O)₃Si(CH₃); bond to CH₃", "r²SCAN+rVV10": 1.92, "CCSD(T) on a cluster": 2.2, "HSE06-D3(BJ)": 2.06, "rev-vdW-DF2": 1.93, "RPBE": 2.08, "ωB97M-V": 2.08}], "agreement": {"margin": 0.03, "all methods but CCSD(T) on a cluster and RPBE": {"on_each_member's_sign": {"agree": 2, "disagree": 0}, "on_each_pair's_order": {"agree": 1, "disagree": 0}}, "all methods": {"on_each_member's_sign": {"agree": 2, "disagree": 0}, "on_each_pair's_order": {"agree": 1, "disagree": 0}}, "HSE06-D3(BJ) against r²SCAN+rVV10": {"on_each_member's_sign": {"agree": 2, "disagree": 0}, "on_each_pair's_order": {"agree": 1, "disagree": 0}, "mean_difference": 0.145, "mean_absolute_difference_as_percent_of_the_mean_size": 7.9, "mean_absolute_difference_in_changes_between_members_as_percent_of_their_mean_size": 6.2}, "rev-vdW-DF2 against r²SCAN+rVV10": {"on_each_member's_sign": {"agree": 2, "disagree": 0}, "on_each_pair's_order": {"agree": 1, "disagree": 0}, "mean_difference": 0.01, "mean_absolute_difference_as_percent_of_the_mean_size": 0.5, "mean_absolute_difference_in_changes_between_members_as_percent_of_their_mean_size": 0.0}, "ωB97M-V against r²SCAN+rVV10": {"on_each_member's_sign": {"agree": 2, "disagree": 0}, "on_each_pair's_order": {"agree": 1, "disagree": 0}, "mean_difference": 0.165, "mean_absolute_difference_as_percent_of_the_mean_size": 9.0, "mean_absolute_difference_in_changes_between_members_as_percent_of_their_mean_size": 6.2}, "CCSD(T) on a cluster against r²SCAN+rVV10": {"on_each_member's_sign": {"agree": 2, "disagree": 0}, "on_each_pair's_order": {"agree": 1, "disagree": 0}, "mean_difference": 0.29, "mean_absolute_difference_as_percent_of_the_mean_size": 15.8, "mean_absolute_difference_in_changes_between_members_as_percent_of_their_mean_size": 12.5}, "RPBE against r²SCAN+rVV10": {"on_each_member's_sign": {"agree": 2, "disagree": 0}, "on_each_pair's_order": {"agree": 1, "disagree": 0}, "mean_difference": 0.15, "mean_absolute_difference_as_percent_of_the_mean_size": 8.2, "mean_absolute_difference_in_changes_between_members_as_percent_of_their_mean_size": 12.5}}}, {"quantity": "the largest rise on the whole way from the reactants to the products, any desorption included, in eV", "methods_and_checks": ["Plane-wave PAW DFT on slabs in the DFT code, with no zero-point terms. A learned potential proposed the structures, r²SCAN+rVV10 converged them, and any other method is a single point on those. Where 17 saddles from the same search were set against experiments, mostly for small molecules on silicon and metals, r²SCAN+rVV10's energy from the gas was off by 0.38 eV on average (70% of their mean size), and too low in 16. Against seven measured activation energies of eliminations from silanes, halodisilanes and germanes in the gas, r²SCAN+rVV10 with zero-point terms was off by 0.18 eV on average (8%), and missed our mark on the changes between like reactions (0.28 eV off, or about 100% of their mean size). On those molecules ωB97M-V (7%) and CCSD(T) (5%) met our marks. The highest step of one atom's removal didn't predict the measured activation energies of eight whole etches of Si and SiO₂, and missed our mark. Three of those, all by halogens or their atoms, had a stage for which no path to a stable product was found, and the other five were off by 0.8 eV on average (about 80%). RPBE has no dispersion term, so can put a state that dispersion binds, as it does a large adsorbed molecule, far too high. The methods' agreement is therefore also counted without it. A value “on a cluster” is a hybrid's on the slab, corrected to the named method on a cluster that is cut from it, and so isn't independent of that hybrid's."], "members": [{"member": "amorphous SiO₂ with 4.1 Si–CH₃ per nm²; site 1; (*O)₃Si(CH₃); bond to CH₃", "note": "Its own record lists a doubt. Its layer is crowded, and the value includes that strain or its relief.", "r²SCAN+rVV10": 1.76, "CCSD(T) on a cluster": 2.06, "HSE06-D3(BJ)": 1.91, "rev-vdW-DF2": 1.77, "RPBE": 1.9, "ωB97M-V": 1.93}, {"member": "α-cristobalite SiO₂(101) with 4.9 Si–CH₃ per nm²; site 1; (*O)₃Si(CH₃); bond to CH₃", "r²SCAN+rVV10": 1.92, "CCSD(T) on a cluster": 2.2, "HSE06-D3(BJ)": 2.06, "rev-vdW-DF2": 1.93, "RPBE": 2.08, "ωB97M-V": 2.08}], "agreement": {"margin": 0.03, "all methods but CCSD(T) on a cluster and RPBE": {"on_each_member's_sign": {"agree": 2, "disagree": 0}, "on_each_pair's_order": {"agree": 1, "disagree": 0}}, "all methods": {"on_each_member's_sign": {"agree": 2, "disagree": 0}, "on_each_pair's_order": {"agree": 1, "disagree": 0}}, "HSE06-D3(BJ) against r²SCAN+rVV10": {"on_each_member's_sign": {"agree": 2, "disagree": 0}, "on_each_pair's_order": {"agree": 1, "disagree": 0}, "mean_difference": 0.145, "mean_absolute_difference_as_percent_of_the_mean_size": 7.9, "mean_absolute_difference_in_changes_between_members_as_percent_of_their_mean_size": 6.2}, "rev-vdW-DF2 against r²SCAN+rVV10": {"on_each_member's_sign": {"agree": 2, "disagree": 0}, "on_each_pair's_order": {"agree": 1, "disagree": 0}, "mean_difference": 0.01, "mean_absolute_difference_as_percent_of_the_mean_size": 0.5, "mean_absolute_difference_in_changes_between_members_as_percent_of_their_mean_size": 0.0}, "ωB97M-V against r²SCAN+rVV10": {"on_each_member's_sign": {"agree": 2, "disagree": 0}, "on_each_pair's_order": {"agree": 1, "disagree": 0}, "mean_difference": 0.165, "mean_absolute_difference_as_percent_of_the_mean_size": 9.0, "mean_absolute_difference_in_changes_between_members_as_percent_of_their_mean_size": 6.2}, "CCSD(T) on a cluster against r²SCAN+rVV10": {"on_each_member's_sign": {"agree": 2, "disagree": 0}, "on_each_pair's_order": {"agree": 1, "disagree": 0}, "mean_difference": 0.29, "mean_absolute_difference_as_percent_of_the_mean_size": 15.8, "mean_absolute_difference_in_changes_between_members_as_percent_of_their_mean_size": 12.5}, "RPBE against r²SCAN+rVV10": {"on_each_member's_sign": {"agree": 2, "disagree": 0}, "on_each_pair's_order": {"agree": 1, "disagree": 0}, "mean_difference": 0.15, "mean_absolute_difference_as_percent_of_the_mean_size": 8.2, "mean_absolute_difference_in_changes_between_members_as_percent_of_their_mean_size": 12.5}}}, {"quantity": "the saddle's energy from the gas, in eV", "methods_and_checks": ["Plane-wave PAW DFT on slabs in the DFT code, with no zero-point terms. A learned potential proposed the structures, r²SCAN+rVV10 converged them, and any other method is a single point on those. Where 17 saddles from the same search were set against experiments, mostly for small molecules on silicon and metals, r²SCAN+rVV10's energy from the gas was off by 0.38 eV on average (70% of their mean size), and too low in 16. Against seven measured activation energies of eliminations from silanes, halodisilanes and germanes in the gas, r²SCAN+rVV10 with zero-point terms was off by 0.18 eV on average (8%), and missed our mark on the changes between like reactions (0.28 eV off, or about 100% of their mean size). On those molecules ωB97M-V (7%) and CCSD(T) (5%) met our marks. The highest step of one atom's removal didn't predict the measured activation energies of eight whole etches of Si and SiO₂, and missed our mark. Three of those, all by halogens or their atoms, had a stage for which no path to a stable product was found, and the other five were off by 0.8 eV on average (about 80%). RPBE has no dispersion term, so can put a state that dispersion binds, as it does a large adsorbed molecule, far too high. The methods' agreement is therefore also counted without it. A value “on a cluster” is a hybrid's on the slab, corrected to the named method on a cluster that is cut from it, and so isn't independent of that hybrid's."], "members": [{"member": "amorphous SiO₂ with 4.1 Si–CH₃ per nm²; site 1; (*O)₃Si(CH₃); bond to CH₃", "note": "Its own record lists a doubt. Its layer is crowded, and the value includes that strain or its relief.", "r²SCAN+rVV10": 1.32, "CCSD(T) on a cluster": 1.67, "HSE06-D3(BJ)": 1.51, "rev-vdW-DF2": 1.37, "RPBE": 1.72, "ωB97M-V": 1.53}, {"member": "α-cristobalite SiO₂(101) with 4.9 Si–CH₃ per nm²; site 1; (*O)₃Si(CH₃); bond to CH₃", "r²SCAN+rVV10": 1.45, "CCSD(T) on a cluster": 1.81, "HSE06-D3(BJ)": 1.64, "rev-vdW-DF2": 1.5, "RPBE": 1.88, "ωB97M-V": 1.66}], "agreement": {"margin": 0.03, "all methods but CCSD(T) on a cluster and RPBE": {"on_each_member's_sign": {"agree": 2, "disagree": 0}, "on_each_pair's_order": {"agree": 1, "disagree": 0}}, "all methods": {"on_each_member's_sign": {"agree": 2, "disagree": 0}, "on_each_pair's_order": {"agree": 1, "disagree": 0}}, "HSE06-D3(BJ) against r²SCAN+rVV10": {"on_each_member's_sign": {"agree": 2, "disagree": 0}, "on_each_pair's_order": {"agree": 1, "disagree": 0}, "mean_difference": 0.19, "mean_absolute_difference_as_percent_of_the_mean_size": 13.7, "mean_absolute_difference_in_changes_between_members_as_percent_of_their_mean_size": 0.0}, "rev-vdW-DF2 against r²SCAN+rVV10": {"on_each_member's_sign": {"agree": 2, "disagree": 0}, "on_each_pair's_order": {"agree": 1, "disagree": 0}, "mean_difference": 0.05, "mean_absolute_difference_as_percent_of_the_mean_size": 3.6, "mean_absolute_difference_in_changes_between_members_as_percent_of_their_mean_size": 0.0}, "ωB97M-V against r²SCAN+rVV10": {"on_each_member's_sign": {"agree": 2, "disagree": 0}, "on_each_pair's_order": {"agree": 1, "disagree": 0}, "mean_difference": 0.21, "mean_absolute_difference_as_percent_of_the_mean_size": 15.2, "mean_absolute_difference_in_changes_between_members_as_percent_of_their_mean_size": 0.0}, "CCSD(T) on a cluster against r²SCAN+rVV10": {"on_each_member's_sign": {"agree": 2, "disagree": 0}, "on_each_pair's_order": {"agree": 1, "disagree": 0}, "mean_difference": 0.355, "mean_absolute_difference_as_percent_of_the_mean_size": 25.6, "mean_absolute_difference_in_changes_between_members_as_percent_of_their_mean_size": 7.7}, "RPBE against r²SCAN+rVV10": {"on_each_member's_sign": {"agree": 2, "disagree": 0}, "on_each_pair's_order": {"agree": 1, "disagree": 0}, "mean_difference": 0.415, "mean_absolute_difference_as_percent_of_the_mean_size": 30.0, "mean_absolute_difference_in_changes_between_members_as_percent_of_their_mean_size": 23.1}}}, {"quantity": "the adsorption energy, in eV", "methods_and_checks": ["Plane-wave PAW DFT on slabs in the DFT code, with no zero-point terms. A learned potential proposed the structures, r²SCAN+rVV10 converged them, and any other method is a single point on those. Where 17 saddles from the same search were set against experiments, mostly for small molecules on silicon and metals, r²SCAN+rVV10's energy from the gas was off by 0.38 eV on average (70% of their mean size), and too low in 16. Against seven measured activation energies of eliminations from silanes, halodisilanes and germanes in the gas, r²SCAN+rVV10 with zero-point terms was off by 0.18 eV on average (8%), and missed our mark on the changes between like reactions (0.28 eV off, or about 100% of their mean size). On those molecules ωB97M-V (7%) and CCSD(T) (5%) met our marks. The highest step of one atom's removal didn't predict the measured activation energies of eight whole etches of Si and SiO₂, and missed our mark. Three of those, all by halogens or their atoms, had a stage for which no path to a stable product was found, and the other five were off by 0.8 eV on average (about 80%). RPBE has no dispersion term, so can put a state that dispersion binds, as it does a large adsorbed molecule, far too high. The methods' agreement is therefore also counted without it. A value “on a cluster” is a hybrid's on the slab, corrected to the named method on a cluster that is cut from it, and so isn't independent of that hybrid's."], "members": [{"member": "amorphous SiO₂ with 4.1 Si–CH₃ per nm²; site 1; (*O)₃Si(CH₃); bond to CH₃", "note": "Its own record lists a doubt. Its layer is crowded, and the value includes that strain or its relief.", "r²SCAN+rVV10": -0.44, "CCSD(T) on a cluster": -0.39, "HSE06-D3(BJ)": -0.4, "rev-vdW-DF2": -0.41, "RPBE": -0.19, "ωB97M-V": -0.4}, {"member": "α-cristobalite SiO₂(101) with 4.9 Si–CH₃ per nm²; site 1; (*O)₃Si(CH₃); bond to CH₃", "r²SCAN+rVV10": -0.46, "CCSD(T) on a cluster": -0.39, "HSE06-D3(BJ)": -0.42, "rev-vdW-DF2": -0.43, "RPBE": -0.2, "ωB97M-V": -0.41}], "agreement": {"margin": 0.03, "all methods but CCSD(T) on a cluster and RPBE": {"on_each_member's_sign": {"agree": 2, "disagree": 0}, "on_each_pair's_order": {"agree": 0, "disagree": 0, "too_close_to_tell": 1}}, "all methods": {"on_each_member's_sign": {"agree": 2, "disagree": 0}, "on_each_pair's_order": {"agree": 0, "disagree": 0, "too_close_to_tell": 1}}, "HSE06-D3(BJ) against r²SCAN+rVV10": {"on_each_member's_sign": {"agree": 2, "disagree": 0}, "on_each_pair's_order": {"agree": 0, "disagree": 0, "too_close_to_tell": 1}, "mean_difference": 0.04, "mean_absolute_difference_as_percent_of_the_mean_size": 8.9, "mean_absolute_difference_in_changes_between_members_as_percent_of_their_mean_size": null}, "rev-vdW-DF2 against r²SCAN+rVV10": {"on_each_member's_sign": {"agree": 2, "disagree": 0}, "on_each_pair's_order": {"agree": 0, "disagree": 0, "too_close_to_tell": 1}, "mean_difference": 0.03, "mean_absolute_difference_as_percent_of_the_mean_size": 6.7, "mean_absolute_difference_in_changes_between_members_as_percent_of_their_mean_size": null}, "ωB97M-V against r²SCAN+rVV10": {"on_each_member's_sign": {"agree": 2, "disagree": 0}, "on_each_pair's_order": {"agree": 0, "disagree": 0, "too_close_to_tell": 1}, "mean_difference": 0.045, "mean_absolute_difference_as_percent_of_the_mean_size": 10.0, "mean_absolute_difference_in_changes_between_members_as_percent_of_their_mean_size": null}, "CCSD(T) on a cluster against r²SCAN+rVV10": {"on_each_member's_sign": {"agree": 2, "disagree": 0}, "on_each_pair's_order": {"agree": 0, "disagree": 0, "too_close_to_tell": 1}, "mean_difference": 0.06, "mean_absolute_difference_as_percent_of_the_mean_size": 13.3, "mean_absolute_difference_in_changes_between_members_as_percent_of_their_mean_size": null}, "RPBE against r²SCAN+rVV10": {"on_each_member's_sign": {"agree": 2, "disagree": 0}, "on_each_pair's_order": {"agree": 0, "disagree": 0, "too_close_to_tell": 1}, "mean_difference": 0.255, "mean_absolute_difference_as_percent_of_the_mean_size": 56.7, "mean_absolute_difference_in_changes_between_members_as_percent_of_their_mean_size": null}}}, {"quantity": "the reaction energy, in eV", "methods_and_checks": ["Plane-wave PAW DFT on slabs in the DFT code, with no zero-point terms. A learned potential proposed the structures, r²SCAN+rVV10 converged them, and any other method is a single point on those. Where 17 saddles from the same search were set against experiments, mostly for small molecules on silicon and metals, r²SCAN+rVV10's energy from the gas was off by 0.38 eV on average (70% of their mean size), and too low in 16. Against seven measured activation energies of eliminations from silanes, halodisilanes and germanes in the gas, r²SCAN+rVV10 with zero-point terms was off by 0.18 eV on average (8%), and missed our mark on the changes between like reactions (0.28 eV off, or about 100% of their mean size). On those molecules ωB97M-V (7%) and CCSD(T) (5%) met our marks. The highest step of one atom's removal didn't predict the measured activation energies of eight whole etches of Si and SiO₂, and missed our mark. Three of those, all by halogens or their atoms, had a stage for which no path to a stable product was found, and the other five were off by 0.8 eV on average (about 80%). RPBE has no dispersion term, so can put a state that dispersion binds, as it does a large adsorbed molecule, far too high. The methods' agreement is therefore also counted without it. A value “on a cluster” is a hybrid's on the slab, corrected to the named method on a cluster that is cut from it, and so isn't independent of that hybrid's."], "members": [{"member": "amorphous SiO₂ with 4.1 Si–CH₃ per nm²; site 1; (*O)₃Si(CH₃); bond to CH₃", "note": "Its own record lists a doubt. Its layer is crowded, and the value includes that strain or its relief.", "r²SCAN+rVV10": -1.73, "CCSD(T) on a cluster": -1.68, "HSE06-D3(BJ)": -1.56, "rev-vdW-DF2": -1.58, "RPBE": -1.66, "ωB97M-V": -1.64}, {"member": "α-cristobalite SiO₂(101) with 4.9 Si–CH₃ per nm²; site 1; (*O)₃Si(CH₃); bond to CH₃", "r²SCAN+rVV10": -1.69, "CCSD(T) on a cluster": -1.64, "HSE06-D3(BJ)": -1.52, "rev-vdW-DF2": -1.55, "RPBE": -1.65, "ωB97M-V": -1.59}], "agreement": {"margin": 0.03, "all methods but CCSD(T) on a cluster and RPBE": {"on_each_member's_sign": {"agree": 2, "disagree": 0}, "on_each_pair's_order": {"agree": 0, "disagree": 0, "too_close_to_tell": 1}}, "all methods": {"on_each_member's_sign": {"agree": 2, "disagree": 0}, "on_each_pair's_order": {"agree": 0, "disagree": 0, "too_close_to_tell": 1}}, "HSE06-D3(BJ) against r²SCAN+rVV10": {"on_each_member's_sign": {"agree": 2, "disagree": 0}, "on_each_pair's_order": {"agree": 1, "disagree": 0}, "mean_difference": 0.17, "mean_absolute_difference_as_percent_of_the_mean_size": 9.9, "mean_absolute_difference_in_changes_between_members_as_percent_of_their_mean_size": 0.0}, "rev-vdW-DF2 against r²SCAN+rVV10": {"on_each_member's_sign": {"agree": 2, "disagree": 0}, "on_each_pair's_order": {"agree": 0, "disagree": 0, "too_close_to_tell": 1}, "mean_difference": 0.145, "mean_absolute_difference_as_percent_of_the_mean_size": 8.5, "mean_absolute_difference_in_changes_between_members_as_percent_of_their_mean_size": 25.0}, "ωB97M-V against r²SCAN+rVV10": {"on_each_member's_sign": {"agree": 2, "disagree": 0}, "on_each_pair's_order": {"agree": 1, "disagree": 0}, "mean_difference": 0.095, "mean_absolute_difference_as_percent_of_the_mean_size": 5.6, "mean_absolute_difference_in_changes_between_members_as_percent_of_their_mean_size": 25.0}, "CCSD(T) on a cluster against r²SCAN+rVV10": {"on_each_member's_sign": {"agree": 2, "disagree": 0}, "on_each_pair's_order": {"agree": 1, "disagree": 0}, "mean_difference": 0.05, "mean_absolute_difference_as_percent_of_the_mean_size": 2.9, "mean_absolute_difference_in_changes_between_members_as_percent_of_their_mean_size": 0.0}, "RPBE against r²SCAN+rVV10": {"on_each_member's_sign": {"agree": 2, "disagree": 0}, "on_each_pair's_order": {"agree": 0, "disagree": 0, "too_close_to_tell": 1}, "mean_difference": 0.055, "mean_absolute_difference_as_percent_of_the_mean_size": 3.2, "mean_absolute_difference_in_changes_between_members_as_percent_of_their_mean_size": 75.0}}}]}